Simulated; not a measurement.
{"formula": "CaIn2O4", "space_group": "Fd-3m", "property": "point defect", "of": {"defect": "interstitial In"}, "method": {"name": "DD-RSH-CAM supercell at one k-point, with the atoms held where r²SCAN left them after a search in PBEsol, and corrected for its size", "program": "VASP 6.6.1, with our DFT code for the band gap and the permittivities, and pydefect 0.10.1 for the correction", "known_error": "This sort of defect wasn't checked systematically, but donors' levels deeper than 0.1 eV were 0.4 eV from measured ones on average, and anion vacancies' 0.2 eV."}, "notes": ["Charges from +3 to +1 were calculated, in a supercell of 84 atoms whose images lie 11.4 Å apart. There, at one mean-value k-point, away from Γ, VASP relaxed nine defect structures with PBEsol, and then, with r²SCAN, the best at each charge that the defect held. A relaxation stops, often at its first step in the second functional, once it is predicted to gain under 4 meV more in the first or 8 meV in the second, and that gain is counted. One that runs out of steps may have up to 50 meV left. The size correction (after Kumagai and Oba) uses a static permittivity of 9.3.", "VASP then ran DD-RSH-CAM on four of the defect's structures and on the perfect cell, with the atoms held. Those are the states that were stable in r²SCAN or might become so, and the hybrid hasn't tested any other charge. The valence-band top is the perfect cell's highest level, moved by r²SCAN's step from its k-point to the true top, and the gap of 4.9 eV is DD-RSH-CAM's by our DFT code. DD-RSH-CAM's share of exact exchange falls from 100% at short range to 27% at long range, which is the inverse of the crystal's electronic permittivity, and is half way between at 0.3 Å.", "Only its likeliest places were calculated, so a lower one may have been missed. Only the nearest neighbours are listed, so longer bonds may be left out.", "The remaining notes are on the crystal's structure and ground state.", "The gap in r²SCAN is typically 20 to 30% too narrow, by our tests."], "caution": "Some of these results are doubtful; see the notes after them.", "structure": {"origin_choice": 2, "cell": {"a": 9.28}, "sites": [["Ca", "8a", 0.125, 0.125, 0.125], ["In", "16d", 0.5, 0.5, 0.5], ["O", "32e", 0.264, 0.264, 0.264]], "relaxed_in": "r²SCAN", "starting_structure": "a calculated one from the Materials Project"}, "values": {"host_band_gap_eV": 4.94, "stable_charges": [3, 1, 0], "further_charges_may_be_stable": true, "transition_levels": [{"charges": "+3/+1", "above_valence_band_eV": 4.19, "below_conduction_band_eV": 0.75}, {"charges": "+1/0", "above_valence_band_eV": 4.89, "below_conduction_band_eV": 0.05, "kind": "shallow donor"}]}, "ground_state": {"method": "r²SCAN", "program": "our DFT code", "energy_above_hull_meV_per_atom": 16, "magnetic_order": "none"}, "notes_on_the_results": {"notes": ["As the Fermi level rises through the gap, the defect's charge goes from +3 to +1, then 0. (+3/+1) lies 4.19 eV above the valence-band top and 0.75 eV below the conduction-band bottom. It takes more than one electron at once (negative U), and there the charge +2 lies 0.18 eV higher. (+1/0) is shallow: no supercell had that charge, and a hydrogen-like model with a calculated band mass of 0.32 free-electron masses binds it by roughly 0.05 eV. No negative state was found to be stable in the gap.", "Counting from the valence-band top, the study from r²SCAN's energies, in HSE06's gap of 3.6 eV, has (+3/+2) at 2.88 eV; (+2/+1) unsettled at 3.29 eV; (+1/0) shallow, about 0.05 eV from the conduction-band bottom by a hydrogen-like model. That puts (+3/+2) 0.68 eV below HSE06's conduction-band bottom. That study's energy at a charge of +2 isn't plain r²SCAN's, whose self-interaction tends to spread a carrier. The trapped electron's energy is taken from its orbital, as calculated in the same structure without that carrier. Not all of that study's levels are settled.", "At a charge of +3, it has 6 O at 2.10 to 2.45 Å, and one Ca atom has moved 1.6 Å away from it. At a charge of +1, it has 3 O at 2.10 to 2.43 Å, and one Ca atom has moved 1.7 Å away from it.", "With self-interaction taken out, the study in r²SCAN traps an electron 0.68 eV from the conduction-band bottom, at a charge of +2. Methods can differ by half an eV or more on such a carrier, even on one structure.", "No run was made at a charge of 0, so a deeper state there isn't ruled out. No run was made at a negative charge, since the search stops where PBEsol shows no level of the defect's own for more electrons, so such a state isn't ruled out.", "A shallow level's depth isn't the hybrid's own, since the model takes its mass and permittivity from the study in r²SCAN. In our tests on nine oxides of Zn, Cd or main-group metals, DD-RSH-CAM's gap was always wider than the measured one, by 0.7 eV on average. So this gap may be too wide, and levels may lie nearer one edge or both than is given.", "The remaining notes are on the crystal's structure and ground state.", "The crystal lies 16 meV per atom above another structure of this formula, one built by analogy with a form of SrIn₂O₄, in space group Pnma."]}, "run_times": {"this_property": ["Our DFT code, r²SCAN DFPT permittivity and Born charges with their ground state (14 atoms, 4×4×4 k-mesh, further k-points of its own for the field's response): 9 s on 16 vCPUs (AMD EPYC).", "Our DFT code, RPA@r²SCAN dielectric matrix at one q-point with its ground state (14 atoms, 4 k-points, 833 empty bands, 150 eV screening cutoff): 10 s on 16 vCPUs (AMD EPYC).", "Our DFT code, DD-RSH-CAM single point (14 atoms, 4×4×4 k-mesh): 13 s on 16 vCPUs (AMD EPYC).", "Our DFT code, DD-RSH-CAM's screened stand-in single point with band energies (14 atoms, 4×4×4 k-mesh, bands at 1 k-point): 18 s on 16 vCPUs (AMD EPYC).", "Our DFT code, r²SCAN single point (14 atoms, 4×4×4 k-mesh): 6 s on 4 vCPUs (Intel Xeon).", "Our DFT code, HSE06 single point with band energies (14 atoms, 4×4×4 k-mesh, bands at 1 k-point): 21 s on 16 vCPUs (Intel Xeon).", "Our DFT code, r²SCAN single point with band energies (14 atoms, 5×5×5 k-mesh, bands at 4 k-points): 4 s on 4 vCPUs (Intel Xeon 6975P-C).", "Our DFT code, r²SCAN DFPT Γ-point phonons, permittivity and Born charges with their ground state (14 atoms, 4×4×4 k-mesh, further k-points of its own for the field's response): 55 s on 4 vCPUs (Intel Xeon 6975P-C).", "pydefect, finite-size charge corrections, 19 runs: 2 to 4 s each on 4 vCPUs (AMD EPYC), summing to 50 s.", "Its runs, timed or not, include those on the perfect crystal, and the semilocal search for the defect's structures."]}}